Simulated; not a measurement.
{"property": "how strain changes a hop's barrier", "host": "zinc-blende BN", "formula": "BN", "defect": "an interstitial S", "symbol": "S_i", "method": "Plane-wave PAW DFT, in a supercell of 256 sites with one k-point away from Γ, Gaussian smearing of 0.01 eV and no symmetry, at 0 K and without vibrations, dispersion or spin–orbit coupling. The starts are the lowest form and the highest saddle of the lowest path for long-range travel that a search with elastic bands had found in r²SCAN, without strain and with an older build. r²SCAN relaxed the atoms to 0.005 eV/Å without strain, and to 0.01 at each strain of the series. The saddle, to twice those forces, came from a minimum-mode search that tested its curvature and order once but not its ends, and was mostly followed by relaxations across that mode and our own Newton steps along it. HSE06 and PBEsol each moved the atoms again, without strain. Each method has its own lattice and elastic constants, and its cutoff's middle is 570 eV in r²SCAN, 510 eV in HSE06 and 510 eV in PBEsol. Each relaxed cell was searched for lower electronic states. A strained one starts from the unstrained structure and magnetic order, so another form may come lower under strain. Dipoles come from the stress less the perfect supercell's, averaged over the defect's own symmetry.", "known_error": "This kind missed its check against measurements. The main methods missed five measured migration volumes, all small, by 93% of their mean size on average. Only one was in a host with a gap, germanium, where r²SCAN has the right sign but over twice the size. No saddle's anisotropy was checked. A migration volume can depend on the supercell's size, mostly in oxides and Ge. In r²SCAN a larger supercell changed 13 of 77 migration volumes by over 10% and 0.5 Å³, with a median of 19% among those. Ten of them were among the 32 in oxides, and two among the five in Ge.", "definitions": "Strain and stress are positive in tension. The conventional cell's a lies along x and its b in the plane of x and y, and tensors are listed as xx, yy, zz, yz, xz and xy. The elastic dipole is minus the formation energy's slope in the strain, with the atoms' chemical potentials fixed. The relaxation volume is that energy's slope in the pressure, where 1 Å³ is 6.24 meV/GPa. It's the crystal's change of volume at a fixed number of sites. An atom's listed neighbours are only its nearest, and may leave out bonds that are over about a tenth longer. The barrier is the saddle's energy over the lowest form's, which needn't lie beside it, and leaves out the defect's formation. The migration dipole is the saddle's less the mean over the lowest form's orientations, and a positive migration volume means that pressure raises the barrier. Under biaxial strain the crystal is a film on the named plane with a free face, and under uniaxial stress a bar along the named direction with free sides, both by linear elasticity. Slopes are for the printed orientation under each equivalent plane or direction. The series takes at each sign the one that lowers the energy most, as if the defect could turn, and does so for the form and the saddle separately, so it gives the easiest copy of this hop, which needn't be enough for long-range travel. The barrier's slopes hold only while a strain splits the lowest form's orientations by less than kT.", "notes": ["In its lowest form the added S has taken a site of N, and the lattice nearby has made room for the N that it ousted.", "This charge needn't be the stable one at a given Fermi level.", "The series changes the barrier by more than the margin at which the search met another path's top. No such rival was strained, so at the larger strains this needn't be the barrier to travel."], "host_crystal": {"space_group": "F-43m", "a_b_c_Å": {"r²SCAN": [3.61, 3.61, 3.61], "HSE06": [3.596, 3.596, 3.596], "PBEsol": [3.606, 3.606, 3.606]}, "volume_per_atom_Å3": {"r²SCAN": 5.88, "HSE06": 5.81, "PBEsol": 5.86}, "bulk_modulus_GPa": {"r²SCAN": 390, "HSE06": 404, "PBEsol": 386}, "elastic_constants_in_r²SCAN_GPa": {"C11": 823, "C12": 174, "C44": 467}, "band_gap_eV": {"r²SCAN": 5.0, "HSE06": 5.8, "PBEsol": 4.29}, "gap_under_pressure_meV_per_GPa": {"r²SCAN": 3.3, "HSE06": 3.3, "PBEsol": 2.7}}, "lowest_form": {"charge": 0, "net_spin_μB": 0, "structure_in_r²SCAN": {"point_group_within_0.04_Å": "m", "in_words": "One S has 4 B at 1.80 to 1.83 Å, and lies 0.15 Å from a site of N, which in the perfect crystal has 4 neighbours at a mean 1.56 Å. One N has 1 N at 1.31 Å and 2 B at 1.42 Å, and lies 0.66 Å from a site of N, which in the perfect crystal has 4 neighbours at a mean 1.56 Å. One N has 1 N at 1.31 Å and 2 B at 1.38 Å, and lies 0.65 Å from a site of N, which in the perfect crystal has 4 neighbours at a mean 1.56 Å. The host's other largest moves are B by 0.44 Å.", "nearest_atoms_Å": ["S 0.00 1.11 -1.11", "N 0.65 -0.47 0.47", "N -0.65 -0.65 0.65", "B -1.11 -1.57 1.57", "B -1.31 0.21 -0.21", "B 1.13 0.36 1.51", "B 1.13 -1.51 -0.36", "B 1.06 2.23 -0.17", "B 1.06 0.17 -2.23", "B -0.99 2.20 -2.20"]}, "Bader_charges_and_volumes_in_r²SCAN": "S -1.42 e and 13.8 Å³; N -1.51 e and 7.7 Å³; N -1.58 e and 7.9 Å³; the perfect host's B +2.26 e and 1.5 Å³; the perfect host's N -2.26 e and 10.3 Å³", "elastic_dipole_eV": {"r²SCAN": [70.8, 38.0, 38.0, 2.0, -3.9, 3.9], "HSE06": [70.9, 38.3, 38.3, 1.9, -3.9, 3.9], "PBEsol": [67.6, 36.4, 36.4, 1.9, -3.8, 3.8]}, "relaxation_volume_Å3": {"r²SCAN": 20.1, "HSE06": 19.5, "PBEsol": 19.4}}, "saddle": {"charge": 0, "net_spin_μB": 0, "structure_in_r²SCAN": {"point_group_within_0.04_Å": "1", "in_words": "One S lies between the sites, with 1 N at 1.56 Å, 1 B at 1.60 Å, 1 N at 1.88 Å and 2 B at 1.90 to 2.02 Å. One N has 2 B at 1.41 to 1.53 Å and 1 S at 1.56 Å, and lies 0.63 Å from a site of N, which in the perfect crystal has 4 neighbours at a mean 1.56 Å. The host's other largest moves are B by 0.61 Å.", "nearest_atoms_Å": ["N -0.61 0.06 0.49", "S 0.61 -0.06 -0.49", "B -1.16 -1.03 1.20", "B -1.17 0.89 -0.67", "B 0.95 -1.58 -0.84", "B 0.89 0.90 1.12", "N 1.95 -0.03 -1.80"]}, "Bader_charges_and_volumes_in_r²SCAN": "S -0.26 e and 10.2 Å³; N -2.17 e and 8.8 Å³", "elastic_dipole_eV": {"r²SCAN": [49.0, 59.6, 35.7, 4.4, -16.7, -4.1], "HSE06": [46.9, 57.5, 37.8, 9.3, -17.8, -9.3], "PBEsol": [44.7, 54.9, 36.2, 8.5, -17.1, -8.5]}, "relaxation_volume_Å3": {"r²SCAN": 19.7, "HSE06": 18.8, "PBEsol": 18.8}}, "hop": {"largest_moves_between_its_ends": "S by (0.4, 0.2, -1.1) Å", "barrier_eV": {"r²SCAN": 4.84, "HSE06": 4.89, "PBEsol": 4.34}, "migration_dipole_eV": {"r²SCAN": [0.0, 10.6, -13.2, 4.4, -16.7, -4.1], "HSE06": [-2.3, 8.3, -11.4, 9.3, -17.8, -9.3], "PBEsol": [-2.1, 8.1, -10.6, 8.5, -17.1, -8.5]}, "migration_volume_Å3": {"r²SCAN": -0.4, "HSE06": -0.7, "PBEsol": -0.6}, "slopes_of_the_barrier": {"meV_per_%_of_biaxial_strain": {"(0 0 1)": {"r²SCAN": -162, "HSE06": -110, "PBEsol": -108}, "(0 1 0)": {"r²SCAN": 177, "HSE06": 174, "PBEsol": 165}, "(1 0 0)": {"r²SCAN": 26, "HSE06": 20, "PBEsol": 16}}, "meV_per_%_of_strain_under_uniaxial_stress": {"[1 1 0]": {"r²SCAN": -41, "HSE06": 36, "PBEsol": 30}, "[1 -1 0]": {"r²SCAN": -123, "HSE06": -147, "PBEsol": -139}, "[1 0 -1]": {"r²SCAN": -77, "HSE06": -89, "PBEsol": -86}, "[0 1 1]": {"r²SCAN": -31, "HSE06": -82, "PBEsol": -77}, "[0 1 -1]": {"r²SCAN": 57, "HSE06": 102, "PBEsol": 92}, "[1 0 1]": {"r²SCAN": 255, "HSE06": 264, "PBEsol": 252}}}, "classical_rates_with_an_assumed_prefactor_of_1e13_per_s": {"at_400_°C": {"log10_of_hops_per_s": {"r²SCAN": -23.2, "HSE06": -23.6, "PBEsol": -19.5}, "factor_at_1_GPa_of_pressure": {"r²SCAN": 1.0, "HSE06": 1.1, "PBEsol": 1.1}, "range_of_the_methods_in_decades": 4.1}}}, "agreement_of_the_methods": "Each of the defect's volumes and slopes has 3 methods. Of the 12 that aren't close to zero, they differ on the sign of 1 (the uniaxial slope for the barrier on [1 1 0]), and their range is a median 25% of the largest size.", "series_in_r²SCAN": {"hydrostatic_pressure": {"volume_change_%": [-1.5, 0.0, 1.5], "pressure_GPa": [6.04, 0.0, -5.69], "lowest_form": {"change_in_formation_energy_meV": [743, 0, -725], "mean_distance_from_S_to_its_4_nearest_B_Å": [1.807, 1.816, 1.826]}, "saddle": {"change_in_formation_energy_meV": [728, 0, -714], "mean_distance_from_S_to_its_1_nearest_N_Å": [1.553, 1.562, 1.572]}, "barrier_eV": [4.824, 4.839, 4.85]}, "biaxial_strain_on_(0 0 1)_unless_another_is_named": {"strain_%": [-2.0, -1.0, 0.0, 1.0, 2.0], "stress_GPa": [-19.91, -9.59, 0.0, 8.9, 17.17], "volume_change_per_unit_strain": 1.58, "lowest_form": {"plane": ["(1 0 0)", "(1 0 0)", null, "(0 0 1)", "(0 0 1)"], "change_in_formation_energy_meV": [930, 463, 0, -914, -1804], "mean_distance_from_S_to_its_4_nearest_B_Å": [1.797, 1.807, 1.816, 1.826, 1.836]}, "saddle": {"plane": ["(0 1 0)", "(0 1 0)", null, "(0 0 1)", "(0 0 1)"], "change_in_formation_energy_meV": [1234, 606, 0, -955, -1919], "mean_distance_from_S_to_its_1_nearest_N_Å": [1.535, 1.549, 1.562, 1.592, 1.627]}, "barrier_eV": [5.143, 4.982, 4.839, 4.798, 4.724]}, "uniaxial_stress_along_[1 1 0]_unless_another_is_named": {"strain_%": [-1.0, 0.0, 1.0], "stress_GPa": [-9.6, 0.0, 8.99], "volume_change_per_unit_strain": 0.79, "lowest_form": {"direction": ["[0 1 -1]", null, "[1 1 0]"], "change_in_formation_energy_meV": [212, 0, -498], "mean_distance_from_S_to_its_4_nearest_B_Å": [1.811, 1.816, 1.822]}, "saddle": {"direction": ["[1 0 1]", null, "[1 -1 0]"], "change_in_formation_energy_meV": [135, 0, -521], "mean_distance_from_S_to_its_1_nearest_N_Å": [1.551, 1.562, 1.559]}, "barrier_eV": [4.761, 4.839, 4.816]}}, "run_times": ["r²SCAN relaxation and search for lower states of the perfect supercell, in the DFT code (256 atoms): 100 s on 8 vCPUs (AMD EPYC).", "r²SCAN relaxation and search for lower states, in the DFT code (257 atoms): 186 s on 8 vCPUs (AMD EPYC 9755).", "r²SCAN relaxations and searches for lower states under strain of the perfect supercell, in the DFT code, 8 runs (256 atoms): 153 to 431 s each on 8 vCPUs (AMD EPYC).", "r²SCAN relaxations and searches for lower states under strain, in the DFT code (257 atoms): 1,394 s on 8 vCPUs (AMD EPYC 9755).", "r²SCAN saddle search and search for lower states, in the DFT code (257 atoms): 781 s on 8 vCPUs (AMD EPYC 9755).", "r²SCAN saddle searches and searches for lower states under strain, in the DFT code (257 atoms): 2,169 s on 8 vCPUs (AMD EPYC 9755).", "HSE06 relaxation and search for lower states of the perfect supercell, in the DFT code (256 atoms): 29 s on one H200.", "HSE06 relaxation and search for lower states, in the DFT code (257 atoms): 36 s on one H100.", "HSE06 saddle search and search for lower states, in the DFT code (257 atoms): 44 s on one H100.", "PBEsol relaxation and search for lower states of the perfect supercell, in the DFT code (256 atoms): 63 s on 8 vCPUs (AMD EPYC).", "PBEsol relaxation and search for lower states, in the DFT code (257 atoms): 138 s on 8 vCPUs (AMD EPYC 9755).", "PBEsol saddle search and search for lower states, in the DFT code (257 atoms): 159 s on 8 vCPUs (AMD EPYC 9755)."]}